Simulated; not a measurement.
{"subject": "Segregation of S in place of Al to the (211) twin boundary of CuAl2 (θ phase)", "series": ["Guests in place of Al at the (211) twin boundary of CuAl2 (θ phase), in which the guest changes", "S in place of Al at the grain boundaries of CuAl2 (θ phase), in which the boundary changes"], "method": "Plane-wave PAW r²SCAN, at a cutoff of 450 eV, with no spin–orbit coupling, zero-point energy or entropy. The periodic cell has 144 sites and one guest for every 0.74 nm² of the boundary, 8.4 Å from its images. Its size is fixed, and its second boundary, whose atoms are held, is 14.1 Å away. The learned potential PET-MAD proposed forms at the boundary from 71 starts. r²SCAN relaxed 10 of those forms, mostly the likeliest to be lowest. The perfect crystal, in a cell of 96 sites, was searched likewise. Throughout, the perfect crystal included, the guest replaces one Al atom. It may prefer another sort of site, which isn't compared here. A guest beside a vacancy wasn't tried, and a large one may lie lower there. Relaxations ran to 0.015 eV/Å, looser than the program's default, on 5 k-points with a Gaussian smearing of 0.25 eV. Each energy is a single point on 27 k-points, at a smearing of 0.15 eV, with a search for lower electronic states, extrapolated to no smearing. In those the program solves a few k-points and interpolates to the rest, which isn't its default, and the search's trials take a coarser mesh. The other cells' meshes are about as dense. The other methods are such single points on r²SCAN's lowest structures, scaled to their own volume of CuAl2: PBEsol (360 eV, lengths × 1.0011) and RPBE (360 eV, lengths × 1.0199). Neighbours are an element's atoms up to 1.25 times as far as its nearest. A Bader charge is left out where the program warned that the basins are ill-defined. A segregation energy is a form's energy less that of the guest's lowest form in the perfect crystal, so a negative one means that the boundary binds it. Whether the guest would dissolve or precipitate isn't tested.", "known_errors": "In our tests on 6 cases in conducting compounds, twice the area moved the lowest segregation energy by 0.03 eV on average (3% of the mean size, and at most 0.05 eV), and the change in the work of separation by 0.02 eV on average (2% of the mean size, and at most 0.03 eV). Harder searches on other potentials found a form over 0.05 eV lower, in the bulk or at the boundary, in 1 of 20 random cases, and on the faces in 1 of 20. The wider cells were of NiAl, RuAl and TiN, the searches were in those, ZrN and TaN, and neither had a silicide or an antisite.", "lab_check": "Too few measurements could be compared to pass or fail our segregation energies in conducting compounds. Against the only one, a loosely measured free energy in NiAl, r²SCAN bound the guest too strongly, by 438% of the measured size.", "clean_boundary": {"method": "r²SCAN", "crystal": "θ phase", "disorientation_deg": 68.16, "energy_J_m2": 0.283, "excess_volume_A": -0.0, "work_of_separation_J_m2": 2.2, "roomiest_hole_radius_A": 2.11, "roomiest_hole_radius_in_the_bulk_A": 1.85, "repeat_in_coincidence_cells": 1, "found_by": "A search of 873 trials on interatomic potentials, ranked by the learned PET-MAD, varied the grains' slide, the boundary's number of atoms and its repeat, at the crystal's composition. r²SCAN relaxed the lowest candidates, and this is the lowest of those that ended soundly, or the simplest that ties with it."}, "in_the_perfect_crystal": [{"form": "in place of Al", "r²SCAN": {"site_without_the_guest": {"neighbours": "4 Cu at a mean 2.56 Å and 11 Al at a mean 3.04 Å", "Voronoi_volume_A3": 15.6}, "guest_off_that_site_A": 1.13, "guest_to_neighbours_A": {"Al": [2.36, 2.37, 2.41, 2.77], "Cu": [2.52, 2.52]}, "guest_Voronoi_volume_A3": 16.2, "largest_move_of_the_host_A": 0.28, "guest_Bader_charge_e": -1.6}}], "at_the_boundary": [{"form": "in place of Al, 2.1 Å from the plane", "such_places_per_nm2": 2.71, "r²SCAN": {"site_without_the_guest": {"neighbours": "3 Cu at a mean 2.50 Å and 10 Al at a mean 3.01 Å", "Voronoi_volume_A3": 16.0}, "guest_off_that_site_A": 1.26, "guest_to_neighbours_A": {"Cu": [2.34, 2.41], "Al": [2.37, 2.39, 2.39, 2.95]}, "guest_Voronoi_volume_A3": 16.0, "largest_move_of_the_host_A": 0.35, "segregation_energy_eV": -0.37}}, {"form": "in place of Al, 1.2 Å from the plane", "such_places_per_nm2": 2.71, "r²SCAN": {"site_without_the_guest": {"neighbours": "4 Cu at a mean 2.59 Å and 9 Al at a mean 2.95 Å", "Voronoi_volume_A3": 15.4}, "guest_off_that_site_A": 1.36, "guest_to_neighbours_A": {"Al": [2.31, 2.35, 2.39, 2.69], "Cu": [2.79]}, "guest_Voronoi_volume_A3": 17.2, "largest_move_of_the_host_A": 0.42, "guest_Bader_charge_e": -1.73, "segregation_energy_eV": -0.2}}, {"form": "in place of Al, 0.6 Å from the plane (the roomiest site)", "such_places_per_nm2": 2.71, "r²SCAN": {"site_without_the_guest": {"neighbours": "3 Cu at a mean 2.57 Å and 10 Al at a mean 3.00 Å", "Voronoi_volume_A3": 16.5}, "guest_off_that_site_A": 1.01, "guest_to_neighbours_A": {"Al": [2.32, 2.35, 2.42, 2.66], "Cu": [3.02, 3.15, 3.34, 3.48, 3.57, 3.7]}, "guest_Voronoi_volume_A3": 17.3, "largest_move_of_the_host_A": 0.22, "guest_Bader_charge_e": -1.74, "segregation_energy_eV": -0.17}}, {"form": "in place of Al, 2.4 Å from the plane", "such_places_per_nm2": 2.71, "r²SCAN": {"site_without_the_guest": {"neighbours": "4 Cu at a mean 2.63 Å and 10 Al at a mean 2.96 Å", "Voronoi_volume_A3": 15.4}, "guest_off_that_site_A": 1.07, "guest_to_neighbours_A": {"Al": [2.34, 2.35, 2.38, 2.88], "Cu": [2.41, 2.65]}, "guest_Voronoi_volume_A3": 16.1, "largest_move_of_the_host_A": 0.36, "segregation_energy_eV": -0.17}}, {"form": "in place of Al, on the plane", "such_places_per_nm2": 2.71, "r²SCAN": {"site_without_the_guest": {"neighbours": "4 Cu at a mean 2.52 Å and 10 Al at a mean 3.02 Å", "Voronoi_volume_A3": 15.5}, "guest_off_that_site_A": 1.28, "guest_to_neighbours_A": {"Al": [2.3, 2.33, 2.35], "Cu": [2.47]}, "guest_Voronoi_volume_A3": 16.7, "largest_move_of_the_host_A": 0.52, "segregation_energy_eV": -0.04}}, {"form": "in place of Al, 0.5 Å from the plane (the tightest site)", "such_places_per_nm2": 2.71, "r²SCAN": {"site_without_the_guest": {"neighbours": "3 Cu at a mean 2.49 Å and 10 Al at a mean 2.94 Å", "Voronoi_volume_A3": 15.2}, "guest_off_that_site_A": 0.66, "guest_to_neighbours_A": {"Al": [2.33, 2.43, 2.46], "Cu": [2.35]}, "guest_Voronoi_volume_A3": 16.1, "largest_move_of_the_host_A": 0.28, "segregation_energy_eV": -0.02}}], "lowest_form": {"segregation_energy_eV": {"r²SCAN": -0.37, "PBEsol": -0.34, "RPBE": -0.31}, "agreement": "The methods agree on the sign. In r²SCAN, PBEsol and RPBE the boundary binds the guest. They span 0.06 eV, or 16% of the largest."}, "cohesion": {"method": "The cell is parted at the weakest cut that was found for the clean boundary (others may be as weak) by 13 Å of vacuum, with a dipole correction, and relaxed. The change in the work of separation is the guest's energy on the faces less that in its lowest form at the boundary (Rice and Wang's measure), so a positive one strengthens it and a negative one embrittles it. This is ideal brittle parting, with no plasticity, and it matters only as far as the guest gathers there. r²SCAN relaxed 5 of the potential's forms on the faces.", "lab_check": "Too few measurements could be compared to pass or fail our changes to cohesion in conducting compounds. r²SCAN had the right sign for 0 of 2 guests that mechanical tests find to strengthen NiAl's boundaries, or for 2 of 2 with the guest left where the cut finds it. No other compound was checked.", "with_the_guest_in_its_lowest_form_on_or_just_under_either_face": {"form": "1.0 Å beyond the outermost plane of a face that ends in Al and Cu, with one Al site left empty 3.0 Å away", "r²SCAN": {"site_without_the_guest": {"neighbours": "2 Cu at a mean 2.51 Å and 6 Al at a mean 2.84 Å"}, "guest_off_that_site_A": 2.98, "guest_to_neighbours_A": {"Al": [2.33, 2.36, 2.38]}, "largest_move_of_the_host_A": 0.33, "guest_Bader_charge_e": -1.61, "change_in_work_function_eV": 0.26, "segregation_energy_eV": -2.27}, "change_in_work_of_separation_eV_per_guest": {"r²SCAN": -1.91, "PBEsol": -1.74, "RPBE": -1.86}, "at_this_coverage": {"r²SCAN": {"J_m2": -0.41, "percent_of_the_clean_work": -18.8}}, "agreement": "The methods agree on the sign. In r²SCAN, PBEsol and RPBE it lowers the work of separation of the boundary. They span 0.17 eV, or 9% of the largest."}, "with_the_guest_left_where_that_cut_finds_it": {"form": "0.8 Å beyond the outermost plane of a face that ends in Al and Cu, with one Al site left empty 2.1 Å away", "r²SCAN": {"site_without_the_guest": {"neighbours": "3 Cu at a mean 2.54 Å and 8 Al at a mean 3.02 Å"}, "guest_off_that_site_A": 2.09, "guest_to_neighbours_A": {"Al": [2.21], "Cu": [2.27, 2.36]}, "largest_move_of_the_host_A": 0.49, "guest_Bader_charge_e": -1.16, "change_in_work_function_eV": 0.32, "segregation_energy_eV": -1.48}, "change_in_work_of_separation_eV_per_guest": {"r²SCAN": -1.11, "PBEsol": -0.89, "RPBE": -1.09}, "at_this_coverage": {"r²SCAN": {"J_m2": -0.24, "percent_of_the_clean_work": -11.0}}, "agreement": "The methods agree on the sign. In r²SCAN, PBEsol and RPBE it lowers the work of this parting, which isn't the easiest. They span 0.22 eV, or 20% of the largest."}}, "structure": {"about": "The lowest form at the boundary, relaxed in r²SCAN, in Å, from the guest outwards. The boundary is normal to z.", "cell": [[6.84, -4.802, 0.0], [1.689, 9.603, 0.0], [0.0, 0.0, 28.107]], "atoms": "S 0.00 0.00 0.00; Cu -0.26 -1.70 1.59; Al -0.30 -2.13 -0.99; Al 1.45 0.33 -1.87; Al -1.82 0.74 -1.36; Cu 1.96 1.35 0.39; Al 2.39 -1.29 1.15; Al 0.61 3.01 -0.95; Al -2.67 -1.79 0.74; Al -1.59 -0.19 3.06; Cu -0.22 1.75 -3.09; Cu 0.58 3.11 1.63; Cu -2.58 -1.62 -1.90; Al -1.72 3.10 0.73; Cu 1.26 -3.43 0.35; Cu 3.60 -0.15 -0.71; Al -3.38 0.90 1.39; Al 1.31 -0.54 3.54; Al -1.09 -0.57 -3.74; Al 2.75 -2.46 -1.42; Cu 2.24 1.78 2.81; Cu -1.72 3.18 -1.86; Al -0.10 1.94 3.78; Al -1.00 -4.09 1.03; Cu 1.40 -3.00 2.80; Al 1.27 -2.19 -3.65; Cu 1.28 0.29 -4.30; Al 3.59 2.29 -1.43; Cu -1.09 -3.05 -3.12; Al -0.95 -2.83 3.77; Al 0.47 -4.63 -1.75; Al 2.12 2.62 -3.66; Al 3.72 -0.07 -3.34; Al -2.57 2.07 -4.04; Al -3.09 2.59 3.45; Cu 3.76 0.27 3.91; Al -0.75 4.58 3.11; Al -0.21 4.21 -3.70; Al -3.97 -2.16 3.39; Al -0.88 5.52 -1.24; Cu 2.77 -5.00 -0.71; Al -0.14 -0.41 5.75; Cu -2.46 -1.27 5.13; Al -0.21 1.84 -5.64; Al -3.41 -2.71 -4.06; Al 2.25 1.77 5.35; Al 1.22 -5.99 0.96; Cu 2.79 -1.18 -5.43; Cu 0.44 -4.51 -4.27; Al 1.40 -3.01 5.34; Al -2.44 1.20 5.80; Al -2.58 5.71 1.39; Al 0.48 -5.37 3.55; Al 0.44 -0.84 -6.39; Cu -1.62 3.54 5.16; Al -1.05 -2.96 -5.65; Al -2.55 -0.32 -5.95; Al 2.78 -4.86 -3.31; Cu -0.10 2.06 6.32; Cu 2.89 -4.52 3.92; Al 2.90 -0.89 6.09; Al 2.79 1.30 -6.08; Cu -0.95 -2.74 6.32; Al 0.71 4.39 5.74; Al 1.95 -3.50 -6.07; Cu -2.56 2.15 -6.60; Al 1.28 3.96 -6.39; Al -1.70 4.49 -5.94; Cu 1.41 0.60 7.49; Cu -1.05 0.70 -7.76; Cu -3.41 -2.65 -6.60; Al -2.45 -1.21 7.68; Cu 1.93 -5.98 -5.45; Al 0.56 -1.73 8.13; Al -1.61 6.02 5.79; Al -0.94 0.91 8.43; Al 2.79 -1.14 -7.99; Al 1.30 1.57 -8.29; Al 2.06 -5.69 6.08; Cu 0.57 -4.19 7.48; Al -1.59 3.59 7.70; Al -1.85 -1.63 -8.32; Al 1.40 3.07 8.13; Al 0.46 -3.24 -8.28; Al -1.01 3.17 -8.32; Al 3.75 1.45 8.02; Cu 0.48 -0.75 -8.94; Al 2.90 -3.35 8.01; Cu 2.91 -0.88 8.65; Al -3.40 1.00 -8.74; Al -1.79 -3.89 8.43; Cu -0.21 5.50 -7.76; Cu 1.32 4.05 -8.94; Al 1.93 -5.94 -7.99; Al 1.41 0.66 10.04; Al -1.05 0.84 -10.29; Cu -2.44 2.44 9.81; Al -0.94 -1.51 10.37; Cu 2.06 -5.68 8.64; Cu 1.94 -2.29 -10.17; Cu -3.28 -2.35 9.81; Al -2.55 5.81 -8.73; Cu 2.78 2.51 -10.17; Al 1.98 0.14 -10.68; Al 0.57 -4.14 10.04; Al -0.09 3.29 10.37; Al -3.27 0.12 10.43; Cu -0.93 0.96 10.98; Al -3.31 -1.41 -10.50; Al -0.39 -1.79 -10.97; Al 2.06 -2.01 10.77; Al -1.89 -3.96 -10.29; Al -2.47 3.39 -10.50; Al 0.45 3.01 -10.97; Al 2.90 2.79 10.77; Al 1.13 -4.66 -10.68; Cu -1.78 -3.84 10.97; Al -2.43 4.92 10.43; Cu -3.39 1.04 -11.28; Cu 0.56 -0.48 12.18; Cu -1.76 -0.33 -12.45; Al -2.43 2.48 12.34; Al 2.89 0.38 12.62; Cu -2.54 5.84 -11.28; Al -3.28 -2.33 12.34; Al 0.53 1.99 12.83; Cu 1.40 4.32 12.18; Al 2.17 1.79 -12.71; Al 1.33 -3.01 -12.71; Al -0.32 -2.81 12.83; Al -1.03 2.04 -13.01; Al -1.78 -0.22 13.10; Cu -0.92 4.47 -12.45; Al 0.58 -0.36 -13.35; Al -1.87 -2.76 -13.01; Al 2.05 -4.42 12.62; Al 3.54 -0.95 -13.07; Cu 2.06 -1.94 13.32; Al -0.93 4.58 13.10; Cu 2.90 2.86 13.32; Cu -3.26 1.31 -13.73; Al -0.27 -5.17 -13.35; Al 2.70 -5.75 -13.07; Cu -2.42 6.11 -13.73"}, "run_times": ["relaxations with the learned potential PET-MAD, which propose the guest's sites, 3 runs (96 to 144 atoms): 59 to 396 s each on 16 vCPUs (AMD EPYC, AMD EPYC 9755, Intel Xeon).", "r²SCAN relaxation, 22 runs (96 to 144 atoms): 84 to 744 s each on 8 vCPUs (AMD EPYC, Intel Xeon).", "r²SCAN single point, with a search for lower electronic states, in the DFT code, 2 runs (96 atoms): 326 to 375 s each on 8 vCPUs (AMD EPYC).", "PBEsol stresses of the perfect crystal, for its lattice, in the DFT code (6 atoms): 51 s on 16 vCPUs (AMD EPYC).", "PBEsol single point, with a search for lower electronic states, in the DFT code, 2 runs (96 atoms): 145 to 158 s each on 8 vCPUs (AMD EPYC, Intel Xeon).", "RPBE stresses of the perfect crystal, for its lattice, in the DFT code (6 atoms): 49 s on 16 vCPUs (AMD EPYC).", "RPBE single point, with a search for lower electronic states, in the DFT code, 2 runs (96 atoms): 138 to 387 s each on 8 vCPUs (AMD EPYC, Intel Xeon).", "r²SCAN single point, with a search for lower electronic states, in the DFT code, 3 runs (144 atoms): 36 to 54 s each on one H100.", "r²SCAN single point, with a search for lower electronic states, in the DFT code, 8 runs (144 atoms): 30 to 51 s each on one H200.", "PBEsol single point, with a search for lower electronic states, in the DFT code, 3 runs (144 atoms): 15 to 23 s each on one H200.", "RPBE single point, with a search for lower electronic states, in the DFT code, 3 runs (144 atoms): 16 to 26 s each on one H200.", "r²SCAN relaxation, 3 runs (144 atoms): 11 s each on one H100.", "PBEsol single point, with a search for lower electronic states, in the DFT code, 2 runs (144 atoms): 22 s each on one H100.", "RPBE single point, with a search for lower electronic states, in the DFT code, 2 runs (144 atoms): 27 to 30 s each on one H100."]}